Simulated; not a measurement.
{"formula": "MnCuAl2", "space_group": "P4/mmm", "property": "magnetic moments under pressure", "method": {"name": "r²SCAN, from cells of slightly less and more volume with the shape and atoms relaxed, at 0 K", "program": "dft", "known_error": "In our tests of r²SCAN on three strongly magnetic metals, the net moment's fall with pressure was within 12% of the measured one in two of them, but three times too small in YFe₂, and in 29 crystals whose d ln m/d ln V was 1 or more, another meta-GGA found no magnetic order in half, and typically differed by a factor of two in the rest."}, "notes": ["The remaining notes are on the crystal's structure and ground state.", "r²SCAN can give a metal moments that are too large, or that the real one lacks, and can choose the wrong order."], "structure": {"cell": {"a": 2.811, "c": 6.75}, "sites": [["Mn", "1a", 0, 0, 0], ["Cu", "1b", 0, 0, 0.5], ["Al", "2h", 0.5, 0.5, 0.2576]], "relaxed_in": "r²SCAN", "starting_structure": "a calculated one from the Materials Project"}, "values": {"log_moment_slope_with_log_volume": 1.06, "hydrostatic_bulk_modulus_GPa": 115}, "ground_state": {"method": "r²SCAN", "program": "dft", "energy_above_hull_meV_per_atom": 0, "magnetic_order": "antiferromagnetic"}, "notes_on_the_results": {"notes": ["With 2% less and more volume (steps of 0.02 in ln V), and the shape and atoms relaxed, in the same magnetic order, the pressure changes by +2.35 and −2.24 GPa, which is a bulk modulus of 115 GPa. Each 1% of volume changes a by 0.20% and c by 0.60%.", "The integral of the spin density's size, which is 0.86 μB per atom, changes by −2.19% when squeezed and by +2.05% when stretched, so d ln m/d ln V is 1.06."]}, "run_times": {"this_property": ["r²SCAN relaxation in a fixed cell, 7 runs (8 atoms, 800 k-points, spin-polarised): from 12 s (2 steps) to 20 s (3 steps) on 16 vCPUs (AMD EPYC), summing to 2.0 min."]}}